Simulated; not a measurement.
{"formula": "PrP5", "space_group": "P2_1/m", "property": "relaxed structure and formation energy", "method": {"name": "r²SCAN", "program": "our DFT code", "known_error": "On compounds of trivalent lanthanides with 4f in the core in our tests, it missed measured volumes by 1.5% and five formation enthalpies by 0.1 eV per atom on average. Its competing phases and elements may have used any of our builds. Put on one zero, their energies agreed within 0.13 meV per atom in nine of ten, but about one magnetic run in fifty ended in another state."}, "notes": ["A learned potential took the relaxation's first steps, and DFT finished it. No distortion of lower symmetry was looked for, except any that an order of spins or orbitals brings, so the crystal may be unstable against one.", "The hull is built from a list of measured and predicted phases of these elements, in the same method. Most of those were relaxed by a learned potential and then loosely by DFT, which in a few left the potential's cell as it was.", "A label such as P1 counts that element's sites, in the structure's order.", "The formation energy is relative to double hcp Pr and black P (measured enthalpies usually start from red P or else from white P, which lies higher).", "Our list of phases has no other structure of this formula, so none was compared.", "Pr is calculated as trivalent, with its 4f electrons held in the core, so their moment and levels are left out. Its PAW file is pslibrary's, regenerated with an added f projector that was set by agreement with VASP.", "Holding 4f in the core leaves false steps in formation energy from one lanthanide to the next. The energy above the hull mostly cancels these steps. A frozen 4f shell overstates the lanthanides' contraction. In our r²SCAN tests against measured cells, insulators' volumes were typically 2% too large with Pr or Nd and 1 to 2% too small with Dy to Tm, against 0.5% too large with Y, La or Lu."], "caution": "Some of these results are doubtful; see the notes after them.", "structure": {"cell": {"a": 5.089, "b": 9.616, "c": 5.498, "beta": 102.16}, "sites": [["Pr", "2e", 0.0092, 0.25, 0.3495], ["P", "2e", 0.2954, 0.25, 0.9026], ["P", "4f", 0.2964, 0.5305, 0.4009], ["P", "4f", 0.3862, 0.5897, 0.0489]], "relaxed_in": "r²SCAN", "before_relaxation": {"source": "a calculated one from the Materials Project", "space_group": "P2_1/m", "cell": {"a": 5.088, "b": 9.601, "c": 5.486, "beta": 102.15}, "sites": [["Pr", "2e", 0.01, 0.25, 0.3504], ["P", "2e", 0.2967, 0.25, 0.9042], ["P", "4f", 0.2972, 0.5308, 0.4007], ["P", "4f", 0.3866, 0.5897, 0.0486]]}}, "values": {"formation_energy_eV_per_atom": -0.659, "energy_above_hull_meV_per_atom": 0, "band_gap_eV": 0.16, "gap_is_direct": false, "least_direct_gap_eV": 1.04, "density_g_per_cm3": 3.73, "volume_Å3_per_atom": 21.92, "magnetic_order_without_4f_moments": "none", "dimensions_of_bonding": 3, "is_polar": false, "nearest_neighbours_Å": {"P–P": 2.16, "Pr–P": 3.05}, "neighbours": {"Pr": "8 P at 3.05 to 3.11 Å [1 more P at 3.93 Å]", "P1": "2 P at 2.21 Å (88° apart) and 2 Pr at 3.08 and 3.11 Å", "P2": "2 P at 2.16 and 2.21 Å (99° apart) and 2 Pr at 3.05 and 3.11 Å", "P3": "3 P (1 at 2.16 and 2 at 2.21 Å) and 1 Pr at 3.06 Å"}, "lowest_mixture_of_other_formulas": [{"formula": "PrP7", "space_group": "P2_1/c", "share_of_atoms": 0.889, "formation_energy_eV_per_atom": -0.488, "structure_is_by_analogy": true}, {"formula": "PrP", "space_group": "Fm-3m", "share_of_atoms": 0.111, "formation_energy_eV_per_atom": -1.764, "structure_is_from": "the Materials Project"}], "energy_above_that_mixture_meV_per_atom": -29}, "notes_on_the_results": {"notes": ["With a gap as narrow as this crystal's, r²SCAN can put the wrong valley lowest, as it does in Ge.", "Through its 8 P, Pr shares edges with 2 Pr, and corners with 2 Pr.", "No moments survive from a start with parallel spins.", "The band gap is indirect, from the zone-boundary point k = (0.5, 0, 0) to the zone-boundary point k = (0, 0, 0.5). The least direct gap lies at the zone-boundary point k = (0, 0, 0.5). Here k is in the reciprocal axes of the conventional cell.", "In r²SCAN, a gap as narrow as this crystal's is often half the real one, or less."]}, "run_times": {"relaxation_and_ground_state": ["The learned potential PET-OMat, first guess at the structure, which DFT may not use (12 atoms): 9 s on 4 vCPUs (Intel Xeon).", "Our DFT code, r²SCAN single point, 5 runs (12 atoms): from 8 s (48 k-points, light settings) to 15 s (144 k-points) on 4 vCPUs (AMD EPYC), summing to 62 s.", "Our DFT code, r²SCAN relaxation (12 atoms, 90 k-points, 7 steps): 9 s on 16 vCPUs (AMD EPYC).", "Our DFT code, r²SCAN single point with band energies (12 atoms, 84 k-points, bands at 174 k-points): 10 s on 16 vCPUs (AMD EPYC).", "Our DFT code, r²SCAN single point with band energies (12 atoms, 84 k-points, bands at 31 k-points): 13 s on 4 vCPUs (AMD EPYC).", "Together these used 11 vCPU-minutes."]}}